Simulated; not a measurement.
{"formula": "Ag3PO4", "space_group": "P-43n", "property": "barrier to an ion's migration", "of": {"ion": "Ag", "charge": 1, "mechanism": "vacancy", "path": "the easiest"}, "method": {"name": "r²SCAN in a supercell, on paths from nudged elastic bands in the learned potential PET-MAD", "program": "The DFT code, with UPET 0.3.1 and ASE 3.30 for the paths", "known_error": "For vacancies of singly charged cations in eleven crystals in our tests, plain r²SCAN missed measured barriers by 0.1 eV on average, and at worst by 0.3 eV."}, "notes": ["The barrier is the least energy, above the lowest form of one isolated vacancy, at which the hops that were found join into an endless path. The energy to make the vacancy, its binding to other defects, and zero-point motion are left out.", "The supercell has 64 atoms and repeats every 10.4 Å, with the crystal's lattice held. The vacancy is made by removing Ag⁺, against a uniform background charge, so no polaron goes with it.", "The potential's own figures, the hops' lengths and the size corrections come from structures that the learned potential PET-MAD relaxed and DFT didn't. The potential was trained on r²SCAN, and has no notion of charge.", "Each energy has its own size correction, for the strain between the defect and its periodic copies, which the potential finds in a cell of 256 atoms.", "The search follows a limited number of forms and hops, and can miss a lower path.", "Fixed settings of the search for hops, unless a run says otherwise: BFGS relaxes the defect's forms to 0.015 eV/Å or for 150 steps, whichever comes first. Each hop is first relaxed halfway along, in up to 5 of the roomiest ways past the atoms in between. Only hops that may bear on a barrier, and a few more, get a band, by one of those ways. Another way gets one only if its middle lies below that band's top, so a lower way can be missed. A band starts with 5 to 9 images between its ends, and has springs of 1 eV/Å² and the improved tangent. FIRE moves it to 0.3 eV/Å or for 25 steps, and then, with its top image climbing and looser limits for the others, to 0.04 eV/Å or for 80 steps. A band that passes a resting place is split there. A top image that hasn't settled is then moved on its own, by BFGS. A hop is given up if its ends relax to other places, if over 0.12 eV/Å is left on its top image, or if an atom jumps over 2.2 Å between images. In a larger cell BFGS relaxes each form and saddle to 0.01 eV/Å or for 110 steps, with a saddle kept from moving along its unstable mode, or along its band if none is found. It counts as lost there if its fastest atom's distance to one of its 4 nearest neighbours changes by over 0.3 Å. Any band still running 120 minutes into the search is stopped, and so is any relaxation at 180 minutes.", "Fixed settings of the denser bands in PET-MAD: up to 12 hops that still have no saddle, and may decide the easiest path or the barrier that was asked for, get such bands from two starts, and keep the lower. Those have 7 to 35 images between their ends, whatever number the run has set, and springs of 5 eV/Å². FIRE moves them whole for up to 250 steps, and only then do their top images climb, by BFGS. They are given up 220 minutes into the search, and in this potential the search's other two limits on time are 180 minutes longer than usual.", "Fixed settings of DFT's correction of a hop: it takes up to 10 quasi-Newton steps, which start from the potential's force constants and move no atom over 0.2 Å. They end once the next is predicted to change the energy by under 0.02 eV, or 0.06 after the last that is allowed, and that change is added. A saddle whose first forces reach 0.15 eV/Å (rms) is also tested by a step off it, if any step is left.", "The remaining notes are on the crystal's structure and ground state.", "A real form can lie above another if it is made at high pressure or temperature. DFT can also misrank two forms, as r²SCAN puts rutile above anatase, and hcp Co above bcc.", "r²SCAN puts Cu's and Ag's filled d levels too high, so such a compound's gap is typically 0.8 to 1.5 eV too narrow, and can close."], "caution": "Some of these results are doubtful; see the notes after them.", "values": {"barrier_eV": 0.08, "path_crosses_the_crystal": "along ⟨100⟩, or along a like direction in a separate row", "hops_calculated_in_DFT": [{"between": "the split vacancy and the plain vacancy", "length_Å": 0.96, "saddle_above_the_lowest_form_eV": 0.02}, {"between": "the split vacancy and the split vacancy", "length_Å": 1.09, "saddle_above_the_lowest_form_eV": 0.08}], "energy_above_the_lowest_form_eV": {"the split vacancy": 0.0, "the plain vacancy": 0.01}, "neighbours_of_the_moving_ion": {"at_the_limiting_saddle": "4 O at 2.34 to 2.66 Å, 1 more O at 3.00 Å and 2 P at 3.02 to 3.07 Å", "nearest_other_atom_there": "O at 3.12 Å", "nearest_O_there_had_they_not_moved": "2.36 to 2.56 Å"}, "size_correction_in_the_barrier_eV": -0.01, "by_the_learned_potential_alone": {"barrier_eV": 0.06, "energies_along_the_limiting_hop_without_size_correction_eV": [0.0, 0.02, 0.06, 0.07, 0.07, 0.04, 0.01], "limiting_hop_bows_by_Å": 0.0}}, "structure": {"cell": {"a": 6.019}, "sites": [["Ag", "6c", 0.25, 0.5, 0], ["P", "2a", 0, 0, 0], ["O", "8e", 0.1488, 0.1488, 0.1488]], "relaxed_in": "r²SCAN", "starting_structure": "a measured one from the Crystallography Open Database"}, "ground_state": {"method": "r²SCAN", "program": "dft", "energy_above_hull_meV_per_atom": 12, "magnetic_order": "none"}, "notes_on_the_results": {"notes": ["In PET-MAD the perfect supercell is slightly unstable: relaxed from small random shifts, its atoms end up to 0.39 Å from their sites, and its energy falls by 4.6 meV per atom, or 0.29 eV in all. The hops are those of the distorted supercell, with one of each kind standing for the rest.", "As the potential relaxes it, without DFT, the vacancy is split, with one Ag between two empty sites that lie 3.01 Å apart (that Ag has 4 O at 2.26 to 2.57 Å, 1 more O at 2.88 Å and 4 P at 3.14 to 3.64 Å). It is 0.01 eV higher on a single site.", "On the potential's vacancy and saddle, r²SCAN found forces of 0.07 eV/Å (rms). Relaxing them in r²SCAN moved atoms by up to 0.11 Å. That took 1 step for the vacancy and 1 step for the saddle.", "Of 23 candidate hops, the potential has a finished band for 18. The search dropped 5 of the 23 beforehand, for lying over about 5 eV halfway or for sliding to another resting place. With no correction for the cell's size, it has the limiting hop's top at 0.07 eV. The lowest hops that this calculation left to the potential are one from the split vacancy to the split vacancy, in which 3 atoms move together, by 3.69, 0.96 and 0.96 Å, with its top at 0.27 eV; one from the split vacancy to the plain vacancy, in which 2 atoms move, but not in step, by 3.69 and 0.96 Å, at 0.27 eV; one from the plain vacancy to the plain vacancy, of 3.69 Å along ⟨211⟩, at 0.27 eV.", "Joining hops into one network in all three directions takes 0.31 eV, by a calculation that rests partly on structures which only the potential relaxed.", "In the supercell the potential has 0.07 eV for the saddle that limits its own easiest path, and on the same structures, with no atom moved, a second potential, PET-OMat, has 0.07 eV.", "The remaining notes are on the crystal's structure and ground state.", "The crystal lies 12 meV per atom above another structure of this formula, one built by analogy with a form of Ag₃VO₄, in space group C2/c."]}, "run_times": {"this_property": ["The learned potential PET-MAD, relaxations and nudged elastic bands for a vacancy's hops, then single points of the smaller cell in PET-OMat (63 atoms, at least 18 paths, minima and saddles relaxed again with 255 atoms): 18 min on 16 vCPUs (AMD EPYC).", "The learned potential PET-MAD, finite-difference Hessian to precondition DFT's steps, 4 runs (63 atoms): 55 to 61 s each on 4 vCPUs (AMD EPYC), summing to 3.8 min.", "r²SCAN single point, 8 runs (63 atoms, 2×2×2 k-mesh, charged cell): 14 to 20 s each on 16 vCPUs (AMD EPYC), summing to 2.1 min.", "Together these used 5.7 vCPU-hours."]}}